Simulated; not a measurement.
{"film": "amorphous In–Ga–Zn oxide (In:Ga:Zn = 4:1:1)", "defect": "an oxygen vacancy", "method": "Plane-wave PAW DFT in VASP 6.6.1, with the potentials In_d, Ga_d_GW, Zn, O and H, at 450 eV, in a periodic amorphous cell of about 72 metal atoms, made self-consistent at the one k-point (¼, ¼, ¼). Each run begins with a rough one in PBEsol, which in a charged cell gives a BRMIX warning, as it starts from neutral atoms. Every run is a single point at a structure that r²SCAN relaxed in our DFT code, in a cell that a learned potential had quenched. A defect's structure is a minimum from a search about one site. It needn't be the lowest there, nor its charge the stable one. The cell has one defect for about 100 O, and a uniform background cancels any charge. Its O are matched to the perfect film's by the least movement, which also names any vacant site, and a distance from the defect is from the nearest of that site and its H. r²SCAN and LAK are meta-GGAs, and HSE06 is a screened hybrid. A shift is a core electron's binding energy, as XPS sees it, less its element's mean in the perfect cell. An initial-state shift has no hole, and is that of the depth of r²SCAN's 1s level, for the metals too. A shift with the hole comes from the cost in total energy of taking an electron from one atom's O 1s, In 3d, Ga 2p or Zn 2p shell and out of the cell, while the valence electrons relax, without spin, and the atoms and the other core electrons are held. That cost less the 1s level's depth is set against its mean over eight O, or two atoms of that metal, drawn at random from the perfect cell, and the difference is added to the initial-state shift. A defect's cell is aligned with the perfect one on the levels of the half of the atoms that lie furthest from the defect. The atoms described are any hydroxyl's O, the nearest metal to any H on metal and, where electrons are trapped, the nearby metal or pair of metals whose spheres gain most s electrons in r²SCAN. Beside an H, those must also match the metals that hold the electrons in our DFT code. If that leaves no O or no metal, the most changed one is added, which is that within 4 Å whose 1s level the defect moves most, up or down. In, Ga and Zn count as bonded to O within 2.65, 2.35 and 2.5 Å, and to H within 2.45, 2.2 and 2.25, and H to O within 1.3.", "film's_making": "The film is modelled by 7 cubic, periodic and stoichiometric cells of 174 atoms, with no surface and no hydrogen of their own. A learned potential cooled each from a melt, at 10 K/ps from 1,900 to 700 K, at no pressure. 1 more of this film's cells was dropped for beginning to crystallise. r²SCAN relaxed the cells to zero pressure, though a cube keeps a shear stress of about 1 GPa, and aged them: it put a vacancy (neutral, and +2) or a proton at each O, or a hydride beside each metal atom, relaxed, undid that and relaxed again, and kept any form that was over 0.04 eV lower with no O–O or metal–metal bond. A wider search can still find lower ones. A sputtered or ALD film isn't made so, and its structure may differ.", "known_errors": "An initial-state shift can have the wrong sign beside a defect: in our first 450 or so defects, r²SCAN's hole added 0.4 to 1.0 eV at a hydroxyl, and took 0.3 to 1.0 eV from a metal with trapped electrons, 0.2 ± 0.1 from a hydride's metal and 0.1 ± 0.2 from an O beside a vacancy. Beside a charged defect that was alone, with no free carriers, the shifts would be roughly 0.2 eV higher for each positive charge and lower for each negative one, which can be 100% of them, and that isn't added. The few drawn atoms leave the zero of the shifts with a hole unsure by about 0.04 eV, or 8% of a shift of 0.5 eV. In five defects' cells, a cutoff of 600 eV or four k-points moved r²SCAN's shifts by at most 0.01 eV, or 2% of their mean size. Between gases, such shifts were within about 5% of those of PySCF with all electrons, though each metal had only two or three gases. No larger cell was tried, and no second code has repeated a film.", "lab_check": "Against hydroxyls' measured O 1s shifts in eight crystalline hydroxides and oxyhydroxides, r²SCAN's were 14% (0.16 eV) off on average, mostly too small, which passes our bar of 25%. LAK's and HSE06's were 12% off. In amorphous InGaZnO₄, ZnGa₂O₄ and ZnAl₂O₄, seven separations of O 1s from a metal's line, less the same in that metal's own oxide, were 92% (0.23 eV) off in r²SCAN, which misses that bar, though the sources themselves scatter by 0.1 to 0.3 eV. The shifts of metal–metal bonds in GaSe and InSe had the right sign and were 33% too small, but are too few for a test. No shift at a vacancy or a hydride was checked.", "series": "XPS shifts: oxygen vacancies in amorphous In–Ga–Zn oxide (In:Ga:Zn = 4:1:1)", "cell": {"name": "cell 1, site 126", "atoms_with_no_defect": "In48 Ga12 Zn12 O102", "side_Å": 13.16, "film's_density_g/cm³": 6.37}, "charge": "+2", "metals_about_the_vacant_site_in_the_perfect_film": "InGaZn2", "atoms_within_4_Å_of_the_defect_or_described_below,_by_their_numbers_in_this_cell,_xyz_in_Å": "the vacant site: 0.00 0.00 0.00; In 27: 1.44 -1.64 0.84; Zn 65: 1.11 0.48 -2.12; Zn 70: -1.65 -0.49 -1.79; O 109: 1.69 -1.38 -1.29; O 91: -0.70 1.04 -2.44; O 157: -1.71 0.56 2.20; O 113: -2.98 -0.41 -0.34; Ga 59: -2.76 1.04 0.78; O 77: -1.00 -2.37 -1.76; O 140: 2.91 -0.25 1.20; Zn 63: -0.65 -0.73 3.05; O 74: 2.06 2.41 0.71; O 101: 0.04 -3.04 1.16; O 147: -2.07 2.56 0.09; Zn 61: -1.89 2.60 -1.85; O 104: 1.06 -1.54 3.20; O 79: 2.81 1.26 -2.08; Zn 60: 0.56 -2.26 -2.92; In 24: 3.66 1.18 -0.14; Zn 69: -1.02 3.54 1.49; In 31: -1.51 -3.69 0.03", "about_this_form": ["The film doesn't go back once this defect is undone, so its changes include a lasting rearrangement."], "atoms": [{"line": "O 1s of atom 109", "is": "the most changed O within 4 Å", "neighbours_(and_how_many_O_each_metal_has)": "Ga at 1.86 Å (4 O), Zn at 2.12 Å (4 O), In at 2.16 Å (5 O), Zn at 2.18 Å (4 O)", "from_the_defect_Å": 2.54, "in_the_perfect_film": "Ga at 1.80 Å (4 O), Zn at 1.97 Å (4 O), In at 2.13 Å (6 O)", "moved_from_there_Å": 0.61, "initial-state_shift_in_r²SCAN_eV": 0.84, "of_which_the_change_from_the_perfect_film_eV": 1.1, "shift_with_the_hole_eV": {"r²SCAN": 0.82, "LAK": 0.86, "HSE06": 0.86}}, {"line": "In 3d of atom 27", "is": "the most changed metal within 4 Å", "neighbours": "O at 2.00, 2.06, 2.14, 2.16 and 2.40 Å; nearest metal In at 3.04 Å", "from_the_defect_Å": 2.34, "in_the_perfect_film": "O at 2.06, 2.11, 2.13, 2.19, 2.32 and 2.44 Å; nearest metal In at 3.16 Å", "moved_from_there_Å": 0.21, "initial-state_shift_in_r²SCAN_eV": 0.25, "of_which_the_change_from_the_perfect_film_eV": 0.65, "shift_with_the_hole_eV": {"r²SCAN": 0.17, "LAK": 0.18, "HSE06": 0.21}}], "other_atoms_within_4_Å": {"columns": "the atom (and its neighbours), its distance from the defect in Å, its initial-state shift in r²SCAN, and the change in that from the perfect film, in eV", "rows": ["Zn 65 (4 O) 2.44 0.46 0.04", "Zn 70 (4 O, was 5 O) 2.49 0.38 0.08", "O 91 (InZn3) 2.74 0.48 0.04", "O 157 (InGaZn) 2.84 -0.18 -0.33", "O 113 (InGa2Zn) 3.03 0.53 0.16", "Ga 59 (4 O) 3.05 -0.19 -0.07", "O 77 (In2Zn2) 3.11 0.47 0.14", "O 140 (In3) 3.16 -0.07 0.32", "Zn 63 (4 O) 3.21 0.19 -0.01", "O 74 (InGa2) 3.25 0.35 -0.22", "O 101 (In3) 3.25 -0.44 0.42", "O 147 (GaZn3) 3.29 -0.01 -0.29", "Zn 61 (4 O) 3.70 -0.41 -0.14", "O 104 (In3Zn) 3.71 -0.14 0.01", "O 79 (InGaZn) 3.72 -0.06 0.01", "Zn 60 (4 O) 3.74 0.32 0.49", "In 24 (5 O) 3.84 0.12 0.03", "Zn 69 (4 O) 3.97 -0.43 -0.16", "In 31 (5 O) 3.99 -0.23 -0.06"]}, "initial-state_shifts_in_r²SCAN_of_the_cell's_101_O": {"mean_change_from_the_perfect_film_of_the_11_within_4_Å_eV": 0.12, "greatest_eV": {"here": 1.0, "at_the_same_sites_in_the_perfect_film": 0.9}, "number_over_+0.8_eV": {"here": 2, "at_the_same_sites_in_the_perfect_film": 1}}, "rough_addition_to_the_shifts_beside_the_defect_if_it_were_alone,_with_no_background_or_free_carriers,_as_a_point_charge_in_the_film's_calculated_static_permittivity_eV": 0.36, "mean_seconds_for_one_hole_on_16_vCPUs,_with_the_last_two_starting_from_r²SCAN's_orbitals": {"the start in PBEsol": 282, "r²SCAN": 448, "LAK": 528, "HSE06": 2954}, "run_times": ["r²SCAN ground state, with core levels and field gradients, in VASP, 2 runs (173 to 174 atoms): 475 to 957 s each on 16 vCPUs (AMD EPYC, Intel Xeon).", "single points with a core hole in r²SCAN, then LAK, then HSE06, in VASP, 2 runs (173 atoms): 4,063 to 4,366 s each on 16 vCPUs (AMD EPYC, Intel Xeon).", "LAK ground state, with core levels and field gradients, in VASP (173 atoms): 862 s on 16 vCPUs (AMD EPYC).", "HSE06 ground state, with core levels and field gradients, in VASP (173 atoms): 3,653 s on 16 vCPUs (AMD EPYC)."]}